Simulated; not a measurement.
{"film": "Co", "face": "Co(0001)", "precursor": "Co(iPr-amd)2", "co_reactants": ["H2O2"], "abbreviations": {"HiPr-amd": "N,N'-diisopropylacetamidine, C8H18N2", "iPr-amd": "N,N'-diisopropylacetamidinate, C8H17N2"}, "about": "A calculated cycle of thermal atomic layer deposition (ALD), in growth on one face of the film itself, so it says nothing of nucleation on another material. Its values are calculated, and use a measurement only where they say so. The precursor and the process may never have been tried, and volatility wasn't calculated. * marks an adsorbed species, (g) a gas and (s) a solid. Formulas show which atoms are joined, and no multiple bonds.", "caveat": "In rev-vdW-DF2's tests of this slab with Cl, CO and an adatom, a finer k-mesh than the energies' moved an energy of adsorption by up to 0.02 eV (1.2%), a wider cell (where the site was the same) by 0.01 eV (0.7%), and more held layers by 0.02 eV (0.9%), where the percentages are of those energies' mean size. r²SCAN+rVV10 makes the clean slab a stronger magnet than rev-vdW-DF2 does (1.80 μB an atom against 1.67), and can stand apart on it: counted from CH₄ and H₂, it puts a C atom 0.67 eV higher, against at most 0.13 on the pure metals without spin.", "series": ["Thermal ALD on Co(0001) with H2O2, in which the metal's precursor changes", "Thermal ALD on Co(0001) from Co(iPr-amd)2, in which the co-reactant changes", "Thermal ALD from Co(iPr-amd)2 and H2O2, in which the film or its face changes"], "conditions": "Co(iPr-amd)2 at 10 Pa for 2 s, then H2O2 at 100 Pa for 10 s, each followed by 5 s in vacuum.", "method": {"slab": "The slab was cut from the crystal at rev-vdW-DF2's lattice (a = 2.478, c = 4.003 Å), and is 6.0 Å thick, with its lowest 50% of atoms held. It's a magnet in rev-vdW-DF2, with up to 1.7 μB on an atom, and the learned potentials that proposed its structures take no spin.", "dft": "Plane-wave PAW DFT in our DFT code. Each adsorbed fragment and each step was calculated alone on a slab about 11 to 14 Å wide. Learned potentials proposed poses and paths, and rev-vdW-DF2 gave the structures and the adsorbates' harmonic vibrations. r²SCAN+rVV10, optB88-vdW and RPBE are single points on those. optB88-vdW is close kin to rev-vdW-DF2, so their agreement shows little. RPBE has no dispersion, and can leave a molecule unbound on those structures, which acts as a false barrier to its landing, so its kinetics means little for bulky precursors.", "network": "The steps were listed by rule: the loss of each ligand, the scissions of small fragments, chosen transfers of H and of ligands, and the ways to volatile products. A step outside that list may be faster. A metal complex or silane that any of our cycles doses is taken only in the pose in which it lands, even where a step makes it on the face. Some have a form that is lower by 0.2 to about 2 eV, so such a step can be far too slow. A larger ligand breaks down only by the one or two routes that a rough search with the learned potential PET-MAD found easiest, and takes H in one order. That choice matters: for one Ru precursor, adding other cycles' carbon fragments cut the growth 7 to 600 times, and the precursor's own deposition thousands of times.", "rates": "Harmonic transition-state theory, on the adsorbates' own modes less a saddle's lowest, with those under 50 cm⁻¹ raised to that, and ideal gases with their full entropy. There's no tunnelling, and equivalent paths count once. Diffusion and a molecule's landing in its adsorbed state are assumed to have no barrier. An atom joins or leaves a solid, with no barrier, as a bare adatom. On a flat face a lone one usually lies well above the solid, so the last ligand may leave more easily at a real step or island. A metal atom can also do so with one of the face's O, as at a kink, and in a further run with one halogen. Either can give etching, which may or may not be real. Where DFT's layers of a compound film's own elements, or of Al or Zn, gather into islands, atoms also pass straight between those and the solids, which can speed etching as well as growth, though a step's values are a lone adatom's. Other atoms first have to leave theirs.", "simulation": "Our own mean-field rate equations, with 15 sites a nm² and nothing fitted to measurements, ran from the clean face for up to 100 cycles. Residues can go on building up for thousands, so even a growth that isn't marked as still changing may later fall, or stop. By-products never return, one with a metal, Si or B but no C or H leaves no faster than its vapour pressure in that functional allows (where it isn't also a reactant, and the calculated solids and 100 Pa of O2 can make it up; RPBE's is often many powers of ten above the others', and can give false etching), and the face keeps its structure. In a cycle, residues stay on top and block the face, and a solid that their chemical potentials favour is only noted. The precursor was also run by itself, on the steps that all its cycles on this face share, and once more with its metal's carbides, nitrides, oxides and phosphides free to grow and one atomic layer of the film within reach. Any carbon of its own can also become graphite, with no barrier, in a third such run, and in no other. In those three its own O, and its N except on a nitride, are crowded as its other fragments are. No other solid has a surface of its own, so the model can miss the growth of an oxide that ends a real window. The cycles ended sooner only where they repeated exactly, or were very slow to integrate. Any others are marked as still changing if their deposit varied by over 5% plus 0.005 atoms a nm² in the last 30, unless they swing. A swing's mean can depend on the time steps. Bare foreign adatoms that are under 1e-20 a site name no solid, unless the face also holds islands of them, or bare carbon chains.", "crowding": "A fragment's binding weakens as in DFT's layers of it, or of one with the same two or more atoms other than H, and steeply beyond the densest, which a small cell can make too sharp for a large ligand. Any other, and NH3, is raised by the layer's spreading pressure times its van der Waals footprint, and if it's volatile by at most its binding. Any attraction in DFT's layers is left out, unless single atoms gather into islands. A gas with a calculated vapour pressure counts as volatile above 1e-4 Pa, a sharp switch that can itself start or stop the growth. Only this cycle's own layers lend their curves, so another cycle on this face may crowd the same fragment differently. A molecule that may lie on top of the layer takes almost no room, so one that evaporates slowly can pile up past a layer. A metal complex's saddle is raised as its reactants are, and any other by the mean of its two sides. There are no hydrogen bonds between unlike species, so NH3 and H2O are hindered too much. In 5678 of our rev-vdW-DF2 calculations of a fragment or a saddle in a layer of another, made after this rule was chosen, the mean rise was 0.52 eV, and 0.80 eV by this rule, whose mean error was 0.50 eV (77% of the rises' mean size). 40% of those layers were of O, CO, Cl or F, and 75% on pure metals. A full layer can jam, since a step's products need their whole size in it, which can give a false lack of growth. Growth can be very sensitive to those sizes: making one residue 7% smaller cut one cycle's a hundredfold, and giving fragments that differ only in H their own sizes, in place of one, moved some onsets by over 200 K, in several functionals alike. The model also assumes that H crowds only H, that bare metal atoms crowd only each other, that a co-reactant's own O, N, halogen, Si, B, Al or Zn species crowd only each other (but for O beside a halide or oxide precursor), and that all the rest crowd each other. In DFT's layers those groups do crowd each other. The assumption stands in for a real layer's defects and for reactions on top of it, so the groups' amounts can add up to more than a real face holds. One further run has a single group. Where a layer was calculated in two cells, and its lone fragment binds more strongly in the wider one than in the narrower, that gain is left out, as is any smaller repulsion."}, "checks_against_measurements": ["This model missed our pass mark against published processes (70% of each outcome right, and temperatures within 50 K, better than guessing their median and 75% in order). So did an earlier version, whose cases guided its changes. It ran at its own doses, on flat faces, and is fitted to no case, but wasn't built blind to any. Growth counted, self-limited or not, at any temperature that the paper tried, unless one foreign solid stayed favoured. The figures are rev-vdW-DF2's. Its new cases are too few for a pass. Of 6 processes that grew the metal, it grew it in 3, but all of those are just old cases with one more dose. In 6 that grew an oxide or a nitride, it grew no metal, but nothing else either. For 7 precursors, its temperatures of decomposition were a mean 219 K from the published ones (42% of the absolute temperature; +162 K with its sign), or 120 K (23%; +40 K) if their carbon can become graphite, against 85 K for guessing their median. Many of the published ones are only upper bounds, and one is disputed. On the old cases, which are no test of the changes, it grew the metal in 19 of the 24 that did (RPBE in 4, and rev-vdW-DF2 in 2 if every adsorbate crowds every other), and wrongly in 3 of the 11 that didn't. It was off by 78 K (16%; +58 K) in 18 lowest reported temperatures of growth, against 47 K for guessing, and by 267 K (50%; +255 K) in 8 of decomposition, or 126 K (24%; +37 K) with graphite, against 86 K. Temperatures outside 50 to 650 °C count as those ends, and without graphite 9 of the 15 precursors didn't decompose below 650 °C. Most of the processes that grew the metal burn the ligands of Ru, Rh or Ir, and none confirms the model's growth from a chloride, or of a silicide or an aluminide.", "The model also missed our pass mark on published processes for Co, Cu, Ni, Pt, W and four nitrides, with no silicide or aluminide among them. They were listed beforehand, but the model was then changed after runs on closely related cycles, and a few weren't calculated. In rev-vdW-DF2 it grew the metal in 13 of 15 that did (7 if every adsorbate crowds every other, and 4 in RPBE), though two of those were only a Cu precursor's own decomposition. The count stayed at 13 until more of nitrogen's steps were added, which made it 14, but that came after these results had been seen, so the gain is no test. It grew the metal in just 2 of 12 more that had been set aside as poorer tests. It grew a conducting nitride in 2 of 10 that did, and only from 450 °C. Of 28 that gave an oxide, another nitride or nothing, it wrongly grew the conductor in 11 (4 with that crowding), and nothing in 14. With O₂ or O₃ as the only co-reactant, all 12 processes of Co, Cu, Ni and W really gave oxides, but it gave the metal in 7. It was off by a mean 122 K (23% of the absolute temperature; +89 K with its sign) in 11 lowest reported temperatures of growth, most of all on the nitrides, against 79 K for guessing their median. In 11 temperatures of decomposition, many only bounds and none on Cu or Ni, it was off by 264 K (51%; +264 K), or 135 K (26%; +84 K) with graphite, against 66 K. Those figures count as 650 °C the 2 that didn't grow below that, and the 7 that didn't decompose (1 with graphite).", "Against the tabulated enthalpies of 26 whole reactions of 12 precursors (halides, carbonyls and RuO₄), for each molecule of precursor, the mean absolute error was 1.57 eV (47% of the mean size) in rev-vdW-DF2, 1.59 (47%) in r²SCAN+rVV10, 1.94 (57%) in optB88-vdW and 1.76 (52%) in RPBE. Every one was too far uphill in every method, so the methods' spread doesn't show this error. VASP repeated three of them in all but RPBE, and was a further 0.05 to 0.36 eV uphill (2% to 13% of the error). In rev-vdW-DF2, 93 differences between them of over 0.3 eV (5.1 on average) were 15% off, and 95% had the right sign. So rev-vdW-DF2 missed our pass mark (0.5 eV and 15%). For 3 that burn two precursors' ligands, the mean absolute error was 5.53 eV (8.9% of the mean size) in rev-vdW-DF2, 4.46 (7.1%) in r²SCAN+rVV10, 5.67 (9.1%) in optB88-vdW and 4.88 (7.8%) in RPBE. So rev-vdW-DF2 missed our pass mark (the same).", "Against 15 barriers of small molecules on Ru, Rh, Ir and NiAl, derived from measurements (three are those of functionals that match molecular beams, one of them RPBE), the mean absolute error was 0.41 eV (46% of the mean size) in rev-vdW-DF2, 0.50 (55%) in r²SCAN+rVV10, 0.35 (39%) in optB88-vdW and 0.16 (18%) in RPBE. On average rev-vdW-DF2 put the 7 from the gas 0.56 eV (77%) too low, the 5 splittings on the surface 0.29 eV (31%) too low and the 3 recombinations 0.28 eV (22%) too high. In rev-vdW-DF2, 29 differences between them of over 0.2 eV (0.87 on average) were 58% off, and 86% had the right sign. So rev-vdW-DF2 missed our pass mark (0.2 eV and 25%, with differences under 50% off and 85% right in sign). RPBE met it. Trends between faces are barely tested. No measured case had a halogen, a precursor or a large ligand, or was on Mo or a silicide.", "Against 9 binding energies of H, O and small molecules on Ru, Rh and Ir, derived from measurements, the mean absolute error was 0.33 eV (29% of the mean size) in rev-vdW-DF2, 0.49 (43%) in r²SCAN+rVV10, 0.33 (29%) in optB88-vdW and 0.29 (25%) in RPBE. In rev-vdW-DF2, all of them were too strong. RPBE's error is mostly that of NH₃ and two alkanes, which it binds too weakly or not at all. In rev-vdW-DF2, 7 differences between them of over 0.2 eV (0.61 on average) were 25% off, and 100% had the right sign. So rev-vdW-DF2 missed our pass mark (0.2 eV and 25%, with differences under 50% off and 85% right in sign). Trends between faces are barely tested. No measured case had a halogen, a precursor or a large ligand, or was on Mo or a compound."], "this_network": {"fragments": 102, "steps": {"with a saddle": 188, "with no saddle on their lowest proposed path": 2, "with an estimated top": 6, "dropped, since a fragment of theirs falls apart by itself": 2, "left out for want of a value": 1}, "layers": 17, "left_out": ["CH3NH2* → CH3* + NH2*"]}, "how_steps_are_given": "Each functional's list is the reaction energy and the barrier (electronic, in eV), and log10 of the rate constant per second at 200, 300 and 400 °C. All are for the bare face, and count from reactants that lie apart, so crowding changes them. A rate is the constant times each reactant's coverage, and a landing's is for one site at its dose's pressure. The bonds and the prefactor are rev-vdW-DF2's, and the prefactor goes with the electronic barrier at 300 °C. The lists of fastest steps rank only scissions, chosen transfers and desorption, and not additions or most other reverse steps, which may be faster.", "cycle": {"simulation": "rev-vdW-DF2's at 375 °C", "outcome": "self-limited growth", "its last cycle's balance for each Co atom, to two figures, without traces but with side reactions, which an endless supply of gas can make huge": "Co(iPr-amd)2(g) + 12 H2O2(g) → Co(s) + 0.12 CH3CN(g) + 11 CO2(g) + 3.8 HCN(g) + 1.1 CO(g) + 25 H2(g) + 1.6 H2O(g)", "route": "One closed route along that cycle's net flows, for one unit of Co. Others run beside it, so its net reaction needn't be the balance.", "net": {"reaction": "Co(iPr-amd)2(g) + 12 H2O2(g) → Co(s) + 12 CO2(g) + 4 HCN(g) + 27 H2(g)", "electronic energy, and free energy at 200, 300 and 400 °C with each gas at 1 bar, in eV": {"rev-vdW-DF2": [-19.91, -43.53, -47.27, -51.06], "r²SCAN+rVV10": [-17.9, -41.52, -45.27, -49.05], "optB88-vdW": [-20.78, -44.41, -48.15, -51.93], "RPBE": [-23.31, -46.94, -50.68, -54.46]}, "agreement": "The functionals agree on the sign at 300 °C, where they differ by up to 5.41 eV, or 11% of its mean size.", "by_other_methods": {"about": "Enthalpy at 298 K, partly from measurement. The gases and the solid's free atoms are in each method, in Gaussians, with rev-vdW-DF2's vibrations. The atoms condense by their elements' measured enthalpies of sublimation (CRC Handbook, 2000), and a compound forms from its elements in rev-vdW-DF2. It has no spin–orbit coupling, whose lowering of a heavy atom would put deposition further downhill. No rate or simulation uses it. Against the tabulated enthalpies of 12 reductions of gaseous halides and oxides by H₂, the mean absolute error was 0.46 eV (20% of the mean size) in ωB97M-V, 0.55 (23%) in ωB97M(2) and 0.35 (15%) in CCSD(T). So ωB97M-V missed our pass mark (0.5 eV and 15%). On the 26 reactions by which the slabs' methods were checked, the mean absolute error was 0.72 eV (21% of the mean size) in ωB97M-V, 0.85 (25%) in ωB97M(2) and 0.32 (9.4%) in CCSD(T). On the 3 that burn ligands, the mean absolute error was 1.68 eV (2.7% of the mean size) in ωB97M-V, 1.68 (2.7%) in ωB97M(2) and 0.32 (2.1%) in CCSD(T) (on the 1 that gave a value). No scored case had Rh or Ir. The double hybrid ωB97M(2) can break down on Ni and Co complexes: it gives 4.0 eV for Ni(CO)4 → Ni + 4 CO, over twice CCSD(T)'s 1.9. No scored case had Co.", "enthalpy_at_25_°C_eV": {"ωB97M-V": -23.72, "ωB97M(2)": -25.05}}}, "doses": [{"dose": "Co(iPr-amd)2", "sum": "Co(iPr-amd)2(g) → Co(s) + 4 HCN(g) + 15 H2(g) + 12 C*", "steps": [{"step": "Co(iPr-amd)2(g) → Co(iPr-amd)2*", "rev-vdW-DF2": [-3.02, 0.0, 3.6, 3.6, 3.6], "r²SCAN+rVV10": [-3.11, 0.0, 3.6, 3.6, 3.6], "optB88-vdW": [-3.23, 0.0, 3.6, 3.6, 3.6], "RPBE": [1.28, 1.28, -18.5, -16.0, -14.3]}, {"step": "Co(iPr-amd)2* → Co(iPr-amd)* + iPr-amd*", "note": "Its top is the highest of several saddles.", "rev-vdW-DF2": [-0.56, 0.71, 5.1, 6.4, 7.3], "r²SCAN+rVV10": [-0.61, 0.5, 7.5, 8.3, 8.9], "optB88-vdW": [-0.42, 0.79, 4.3, 5.7, 6.7], "RPBE": [-0.76, 1.03, 1.7, 3.6, 4.9], "bonds_at_the_saddle": "Co–N 2.87 Å", "log10_prefactor": 12.7}, {"step": "Co(iPr-amd)* → Co* + iPr-amd*", "rev-vdW-DF2": [0.1, 0.55, 6.9, 7.9, 8.6], "r²SCAN+rVV10": [0.1, 0.55, 6.8, 7.8, 8.5], "optB88-vdW": [0.12, 0.57, 6.7, 7.7, 8.4], "RPBE": [0.16, 0.85, 3.7, 5.3, 6.4], "bonds_at_the_saddle": "Co–N 2.61 Å", "log10_prefactor": 12.7}, {"step": "iPr-amd* → CH3CH(CH2)NC(CH3)NCH(CH3)CH3* + H*", "times": "2", "rev-vdW-DF2": [-0.18, 0.77, 5.5, 6.6, 7.4], "r²SCAN+rVV10": [-0.29, 0.87, 4.4, 5.7, 6.7], "optB88-vdW": [0.01, 0.94, 3.7, 5.1, 6.2], "RPBE": [0.35, 1.31, -0.3, 1.9, 3.4], "bonds_at_the_saddle": "C–H 1.58 Å", "log10_prefactor": 13.4}, {"step": "CH3CH(CH2)NC(CH3)NCH(CH3)CH3* → CH3CH(CH)NC(CH3)NCH(CH3)CH3* + H*", "times": "2", "rev-vdW-DF2": [-0.08, 0.54, 8.9, 9.7, 10.3], "r²SCAN+rVV10": [0.06, 0.83, 5.8, 7.2, 8.1], "optB88-vdW": [-0.08, 0.58, 8.4, 9.3, 10.0], "RPBE": [-0.18, 0.65, 7.7, 8.7, 9.5], "bonds_at_the_saddle": "C–H 1.70 Å", "log10_prefactor": 14.5}, {"step": "CH3CH(CH)NC(CH3)NCH(CH3)CH3* → CH3CH(CH)NC(CH3)NCH(CH2)CH3* + H*", "times": "2", "rev-vdW-DF2": [-0.06, 0.74, 6.5, 7.6, 8.4], "r²SCAN+rVV10": [-0.07, 0.92, 4.6, 6.0, 7.0], "optB88-vdW": [0.13, 0.82, 5.6, 6.9, 7.8], "RPBE": [0.39, 0.95, 4.2, 5.7, 6.8], "bonds_at_the_saddle": "C–H 1.57 Å", "log10_prefactor": 14.1}, {"step": "CH3CH(CH)NC(CH3)NCH(CH2)CH3* → CH3CH(CH)NC(CH3)NCH(CH)CH3* + H*", "times": "2", "rev-vdW-DF2": [-0.2, 0.56, 8.6, 9.4, 10.0], "r²SCAN+rVV10": [-0.4, 0.76, 6.4, 7.6, 8.5], "optB88-vdW": [-0.17, 0.52, 8.9, 9.7, 10.3], "RPBE": [-0.14, 0.48, 9.4, 10.1, 10.6], "bonds_at_the_saddle": "C–H 1.68 Å", "log10_prefactor": 14.3}, {"step": "CH3CH(CH)NC(CH3)NCH(CH)CH3* → CH3CH(C)NC(CH3)NCH(CH)CH3* + H*", "times": "2", "rev-vdW-DF2": [-0.09, 0.48, 9.0, 9.8, 10.3], "r²SCAN+rVV10": [0.47, 0.93, 4.2, 5.8, 6.9], "optB88-vdW": [-0.09, 0.5, 8.8, 9.6, 10.2], "RPBE": [-0.13, 0.51, 8.7, 9.5, 10.1], "bonds_at_the_saddle": "C–H 1.59 Å", "log10_prefactor": 14.0}, {"step": "CH3CH(C)NC(CH3)NCH(CH)CH3* → CH3CH(CH)NC(CH3)N* + CH3CHC*", "times": "2", "rev-vdW-DF2": [-0.54, 0.58, 7.8, 8.8, 9.5], "r²SCAN+rVV10": [-0.9, 0.26, 11.3, 11.6, 11.9], "optB88-vdW": [-0.5, 0.62, 7.4, 8.4, 9.2], "RPBE": [-0.53, 0.82, 5.2, 6.7, 7.7], "bonds_at_the_saddle": "C–N 2.01 Å", "log10_prefactor": 13.9}, {"step": "CH3CH(CH)NC(CH3)N* → CH3CH(C)NC(CH3)N* + H*", "times": "2", "rev-vdW-DF2": [-0.21, 0.53, 8.7, 9.5, 10.1], "r²SCAN+rVV10": [0.38, 0.8, 5.9, 7.2, 8.1], "optB88-vdW": [-0.24, 0.57, 8.3, 9.2, 9.8], "RPBE": [-0.41, 0.62, 7.7, 8.7, 9.4], "bonds_at_the_saddle": "C–H 1.69 Å", "log10_prefactor": 14.2}, {"step": "CH3CH(C)NC(CH3)N* → CH3C(N)N* + CH3CHC*", "times": "2", "rev-vdW-DF2": [-0.18, 0.75, 6.0, 7.3, 8.2], "r²SCAN+rVV10": [-0.38, 0.47, 8.9, 9.7, 10.2], "optB88-vdW": [-0.1, 0.81, 5.3, 6.7, 7.7], "RPBE": [0.06, 1.08, 2.4, 4.3, 5.7], "bonds_at_the_saddle": "C–N 2.04 Å", "log10_prefactor": 13.8}, {"step": "CH3C(N)N* → CH3CN* + N*", "times": "2", "rev-vdW-DF2": [-0.34, 0.81, 5.2, 6.7, 7.7], "r²SCAN+rVV10": [-0.01, 1.06, 2.5, 4.4, 5.8], "optB88-vdW": [-0.33, 0.78, 5.4, 6.8, 7.8], "RPBE": [-0.22, 0.84, 4.9, 6.4, 7.5], "bonds_at_the_saddle": "C–N 1.96 Å", "log10_prefactor": 13.7}, {"step": "CH3CHC* → CH2CHC* + H*", "times": "4", "rev-vdW-DF2": [-0.06, 0.84, 5.1, 6.4, 7.4], "r²SCAN+rVV10": [-0.16, 0.99, 3.6, 5.1, 6.3], "optB88-vdW": [0.1, 0.95, 4.1, 5.5, 6.6], "RPBE": [0.33, 1.13, 2.0, 3.9, 5.2], "bonds_at_the_saddle": "C–H 1.57 Å", "log10_prefactor": 13.9}, {"step": "CH2CHC* → CHCHC* + H*", "times": "4", "rev-vdW-DF2": [-0.05, 0.45, 9.6, 10.2, 10.7], "r²SCAN+rVV10": [0.1, 0.67, 7.3, 8.3, 9.1], "optB88-vdW": [-0.01, 0.5, 9.0, 9.8, 10.3], "RPBE": [0.05, 0.56, 8.4, 9.3, 9.9], "bonds_at_the_saddle": "C–H 1.66 Å", "log10_prefactor": 14.2}, {"step": "CH3CN* → CH2CN* + H*", "times": "2", "rev-vdW-DF2": [0.39, 0.87, 5.1, 6.4, 7.4], "r²SCAN+rVV10": [0.44, 1.07, 2.9, 4.7, 5.9], "optB88-vdW": [0.45, 0.96, 4.0, 5.6, 6.7], "RPBE": [0.56, 1.07, 2.9, 4.6, 5.9], "bonds_at_the_saddle": "C–H 1.60 Å", "log10_prefactor": 14.0}, {"step": "CH2CN* → CHCN* + H*", "times": "2", "rev-vdW-DF2": [0.15, 0.84, 5.3, 6.6, 7.6], "r²SCAN+rVV10": [0.02, 0.94, 4.2, 5.8, 6.8], "optB88-vdW": [0.22, 0.9, 4.6, 6.1, 7.1], "RPBE": [0.3, 0.96, 4.0, 5.6, 6.7], "bonds_at_the_saddle": "C–H 1.59 Å", "log10_prefactor": 14.0}, {"step": "CHCHC* → CHC* + CH*", "times": "4", "rev-vdW-DF2": [-0.07, 0.83, 4.9, 6.4, 7.4], "r²SCAN+rVV10": [-0.01, 0.93, 3.8, 5.5, 6.6], "optB88-vdW": [-0.05, 0.88, 4.4, 5.9, 7.1], "RPBE": [-0.01, 0.91, 4.1, 5.7, 6.8], "bonds_at_the_saddle": "C–C 2.00 Å", "log10_prefactor": 13.7}, {"step": "CHCN* → CN* + CH*", "times": "2", "rev-vdW-DF2": [-0.37, 0.61, 6.1, 7.2, 8.0], "r²SCAN+rVV10": [-0.04, 0.8, 4.1, 5.6, 6.6], "optB88-vdW": [-0.41, 0.58, 6.4, 7.5, 8.2], "RPBE": [-0.31, 0.67, 5.5, 6.7, 7.6], "bonds_at_the_saddle": "C–C 2.24 Å", "log10_prefactor": 12.6}, {"step": "CHC* → CH* + C*", "times": "4", "rev-vdW-DF2": [0.49, 1.36, -1.0, 1.4, 3.2], "r²SCAN+rVV10": [1.23, 1.84, -6.2, -2.9, -0.5], "optB88-vdW": [0.47, 1.36, -1.1, 1.3, 3.1], "RPBE": [0.66, 1.48, -2.4, 0.3, 2.2], "bonds_at_the_saddle": "C–C 1.91 Å", "log10_prefactor": 13.3}, {"step": "CH* → C* + H*", "times": "8", "rev-vdW-DF2": [0.28, 1.03, 3.3, 5.1, 6.3], "r²SCAN+rVV10": [0.4, 1.22, 1.3, 3.4, 4.9], "optB88-vdW": [0.33, 1.09, 2.7, 4.5, 5.9], "RPBE": [0.44, 1.2, 1.6, 3.6, 5.1], "bonds_at_the_saddle": "C–H 1.66 Å", "log10_prefactor": 14.2}, {"step": "CN* + H* → HCN*", "times": "2", "rev-vdW-DF2": [-0.03, 0.89, 4.2, 5.9, 7.0], "r²SCAN+rVV10": [0.04, 1.07, 2.4, 4.3, 5.7], "optB88-vdW": [-0.03, 0.91, 4.0, 5.7, 6.9], "RPBE": [-0.04, 0.91, 4.0, 5.7, 6.9], "bonds_at_the_saddle": "C–H 1.60 Å", "log10_prefactor": 13.7}, {"step": "CH* + N* → HCN*", "times": "2", "rev-vdW-DF2": [0.03, 1.24, -0.1, 2.2, 3.9], "r²SCAN+rVV10": [-0.79, 0.91, 3.4, 5.1, 6.3], "optB88-vdW": [0.06, 1.26, -0.3, 2.0, 3.7], "RPBE": [-0.16, 1.16, 0.8, 3.0, 4.5], "bonds_at_the_saddle": "C–N 1.89 Å", "log10_prefactor": 13.1}, {"step": "HCN* → HCN(g)", "times": "4", "rev-vdW-DF2": [1.91, 1.91, -3.1, 0.4, 2.8], "r²SCAN+rVV10": [2.08, 2.08, -4.9, -1.1, 1.5], "optB88-vdW": [1.76, 1.76, -1.4, 1.7, 3.9], "RPBE": [1.01, 1.01, 6.5, 8.3, 9.5], "log10_prefactor": 17.2}, {"step": "2 H* → H2*, with no saddle by assumption", "times": "15", "note": "Many starts of H2* fell apart as they relaxed on the learned potential PET-MAD, so the simulation lets it split and rejoin with no saddle, beside any path that has one. DFT didn't test that.", "reaction_energy_eV": {"rev-vdW-DF2": 0.81, "r²SCAN+rVV10": 0.94, "optB88-vdW": 0.78, "RPBE": 0.78}}, {"step": "H2* → H2(g)", "times": "15", "rev-vdW-DF2": [0.29, 0.29, 11.6, 12.0, 12.3], "r²SCAN+rVV10": [0.34, 0.34, 11.0, 11.6, 11.9], "optB88-vdW": [0.22, 0.22, 12.4, 12.7, 12.9], "RPBE": [0.02, 0.02, 13.0, 13.1, 13.1], "log10_prefactor": 14.6}, {"step": "Co* → Co(s)", "reaction_energy_eV": {"rev-vdW-DF2": -1.03, "r²SCAN+rVV10": -0.95, "optB88-vdW": -0.98, "RPBE": -0.94}}]}, {"dose": "H2O2", "sum": "12 H2O2(g) + 12 C* → 12 CO2(g) + 12 H2(g)", "steps": [{"step": "H2O2(g) → H2O2*", "times": "12", "rev-vdW-DF2": [-0.57, 0.0, 5.1, 5.1, 5.1], "r²SCAN+rVV10": [-0.68, 0.0, 5.1, 5.1, 5.1], "optB88-vdW": [-0.6, 0.0, 5.1, 5.1, 5.1], "RPBE": [-0.05, 0.0, 2.9, 3.0, 3.1]}, {"step": "H2O2* → 2 OH*", "times": "12", "note": "Its top isn't a converged saddle, but is held where a learned potential's was.", "rev-vdW-DF2": [-4.02, 0.09, 12.9, 13.0, 13.1], "r²SCAN+rVV10": [-4.69, 0.17, 12.1, 12.4, 12.6], "optB88-vdW": [-4.03, 0.07, 13.0, 13.1, 13.1], "RPBE": [-3.54, 0.14, 12.4, 12.6, 12.8], "log10_prefactor": 13.8}, {"step": "OH* → H* + O*", "times": "24", "rev-vdW-DF2": [-0.31, 1.0, 4.2, 5.7, 6.8], "r²SCAN+rVV10": [-0.12, 1.14, 2.7, 4.5, 5.8], "optB88-vdW": [-0.29, 1.06, 3.6, 5.2, 6.4], "RPBE": [-0.24, 1.03, 3.9, 5.5, 6.6], "bonds_at_the_saddle": "O–H 1.31 Å", "log10_prefactor": 14.6}, {"step": "C* + O* → CO*", "times": "12", "rev-vdW-DF2": [-0.54, 1.74, -5.0, -1.8, 0.5], "r²SCAN+rVV10": [-0.79, 1.6, -3.5, -0.6, 1.5], "optB88-vdW": [-0.55, 1.76, -5.2, -1.9, 0.4], "RPBE": [-0.97, 1.66, -4.1, -1.0, 1.1], "bonds_at_the_saddle": "C–O 1.80 Å", "log10_prefactor": 13.5}, {"step": "CO* + O* → CO2*", "times": "12", "rev-vdW-DF2": [1.2, 1.43, -2.2, 0.5, 2.4], "r²SCAN+rVV10": [1.07, 1.16, 0.7, 2.8, 4.4], "optB88-vdW": [1.15, 1.41, -2.0, 0.6, 2.5], "RPBE": [0.49, 1.3, -0.8, 1.6, 3.3], "bonds_at_the_saddle": "O–C 1.59 Å", "log10_prefactor": 13.0}, {"step": "CO2* → CO2(g)", "times": "12", "rev-vdW-DF2": [0.16, 0.16, 12.5, 12.6, 12.7], "r²SCAN+rVV10": [0.23, 0.23, 11.7, 12.0, 12.1], "optB88-vdW": [0.21, 0.21, 11.9, 12.1, 12.3], "RPBE": [-0.07, 0.0, 13.0, 13.1, 13.1], "log10_prefactor": 14.0}, {"step": "2 H* → H2*, with no saddle by assumption", "times": "12", "values": "as above"}, {"step": "H2* → H2(g)", "times": "12", "values": "as above"}]}]}, "competing_reactions": {"fastest_steps_of_each_reactant_and_ligand": {"Co(iPr-amd)2*": [{"step": "Co(iPr-amd)2* → Co(iPr-amd)* + iPr-amd*", "values": "as above"}, {"step": "Co(iPr-amd)2* + H* → Co(iPr-amd)* + HiPr-amd*", "note": "Its top is the highest of several saddles.", "rev-vdW-DF2": [-0.19, 0.98, 4.2, 6.0, 7.2], "r²SCAN+rVV10": [0.05, 1.07, 3.2, 5.2, 6.5], "optB88-vdW": [-0.04, 0.98, 4.2, 6.0, 7.2], "RPBE": [-0.2, 0.74, 6.7, 8.0, 9.0], "bonds_at_the_saddle": "Co–N 3.71 Å, N–H 1.45 Å", "log10_prefactor": 14.6}, {"step": "Co(iPr-amd)2* + O* → Co(CH3CH(CH2)NC(CH3)NCH(CH3)CH3)(iPr-amd)* + OH*", "rev-vdW-DF2": [-0.62, 1.09, 2.6, 4.4, 5.6], "r²SCAN+rVV10": [-0.81, 0.92, 4.4, 5.9, 6.9], "optB88-vdW": [-0.47, 1.19, 1.6, 3.5, 4.9], "RPBE": [-0.13, 1.31, 0.3, 2.4, 4.0], "bonds_at_the_saddle": "C–H 1.42 Å, H–O 1.23 Å", "log10_prefactor": 14.0}, {"step": "Co(iPr-amd)2* → Co(iPr-amd)2(g)", "rev-vdW-DF2": [3.02, 3.02, -10.8, -5.1, -1.2], "r²SCAN+rVV10": [3.11, 3.11, -11.7, -5.9, -1.8], "optB88-vdW": [3.23, 3.23, -12.9, -6.9, -2.7], "RPBE": [-1.28, 0.0, 13.0, 13.1, 13.1], "log10_prefactor": 21.4}], "H2O2*": [{"step": "H2O2* → 2 OH*", "values": "as above"}, {"step": "H2O2* → H2O2(g)", "rev-vdW-DF2": [0.57, 0.57, 9.7, 10.6, 11.2], "r²SCAN+rVV10": [0.68, 0.68, 8.6, 9.7, 10.4], "optB88-vdW": [0.6, 0.6, 9.4, 10.3, 11.0], "RPBE": [0.05, 0.05, 13.0, 13.1, 13.1], "log10_prefactor": 15.6}, {"step": "iPr-amd* + H2O2* → HiPr-amd* + OH* + O*", "note": "Its top isn't a converged saddle, but is held where a learned potential's was. In DFT further bonds parted beyond its top. No minimum was found for OOH*, whose pieces stand for it.", "rev-vdW-DF2": [-3.96, 8.5, 8.8, 9.1], "r²SCAN+rVV10": [-4.15, 0.3, 8.0, 8.4, 8.7], "optB88-vdW": [-3.94, 0.3, 8.0, 8.5, 8.8], "RPBE": [-3.23, 0.8, 2.6, 4.0, 5.0], "log10_prefactor": 11.1}], "iPr-amd*": [{"step": "iPr-amd* + H2O2* → HiPr-amd* + OH* + O*", "values": "as above"}, {"step": "iPr-amd* → CH3CH(CH2)NC(CH3)NCH(CH3)CH3* + H*", "values": "as above"}, {"step": "iPr-amd* + O* → CH3CH(CH2)NC(CH3)NCH(CH3)CH3* + OH*", "rev-vdW-DF2": [0.13, 1.46, -1.5, 0.9, 2.5], "r²SCAN+rVV10": [-0.17, 1.28, 0.4, 2.4, 3.9], "optB88-vdW": [0.3, 1.61, -3.1, -0.5, 1.4], "RPBE": [0.6, 1.95, -6.7, -3.4, -1.1], "bonds_at_the_saddle": "C–H 1.51 Å, H–O 1.19 Å", "log10_prefactor": 13.7}]}, "the_precursor_alone": {"about": "One dose and purge of the precursor on the clean face at 400 °C, in rev-vdW-DF2's simulation.", "gases_given_off_less_taken_up_per_nm2": {"H2(g)": 14, "HCN(g)": 3.7, "Co(iPr-amd)2(g)": -0.97, "CH3CN(g)": 0.11, "HiPr-amd(g)": 0.014}, "left_on_each_nm2": {"C*": 11, "C2*": 0.18, "CN*": 0.071}, "one_of_its_routes": "Co(iPr-amd)2(g) → Co(s) + 4 HCN(g) + 15 H2(g) + 12 C*", "steps": [{"step": "Co(iPr-amd)2(g) → Co(iPr-amd)2*", "values": "as above"}, {"step": "Co(iPr-amd)2* → Co(iPr-amd)* + iPr-amd*", "values": "as above"}, {"step": "Co(iPr-amd)* → Co* + iPr-amd*", "values": "as above"}, {"step": "iPr-amd* → CH3CH(CH2)NC(CH3)NCH(CH3)CH3* + H*", "times": "2", "values": "as above"}, {"step": "CH3CH(CH2)NC(CH3)NCH(CH3)CH3* → CH3CH(CH)NC(CH3)NCH(CH3)CH3* + H*", "times": "2", "values": "as above"}, {"step": "CH3CH(CH)NC(CH3)NCH(CH3)CH3* → CH3CH(CH)NC(CH3)NCH(CH2)CH3* + H*", "times": "2", "values": "as above"}, {"step": "CH3CH(CH)NC(CH3)NCH(CH2)CH3* → CH3CH(CH)NC(CH3)NCH(CH)CH3* + H*", "times": "2", "values": "as above"}, {"step": "CH3CH(CH)NC(CH3)NCH(CH)CH3* → CH3CH(C)NC(CH3)NCH(CH)CH3* + H*", "times": "2", "values": "as above"}, {"step": "CH3CH(C)NC(CH3)NCH(CH)CH3* → CH3CH(CH)NC(CH3)N* + CH3CHC*", "times": "2", "values": "as above"}, {"step": "CH3CH(CH)NC(CH3)N* → CH3CH(C)NC(CH3)N* + H*", "times": "2", "values": "as above"}, {"step": "CH3CH(C)NC(CH3)N* → CH3C(N)N* + CH3CHC*", "times": "2", "values": "as above"}, {"step": "CH3C(N)N* → CH3CN* + N*", "times": "2", "values": "as above"}, {"step": "CH3CHC* → CH2CHC* + H*", "times": "4", "values": "as above"}, {"step": "CH2CHC* → CHCHC* + H*", "times": "4", "values": "as above"}, {"step": "CH3CN* → CH2CN* + H*", "times": "2", "values": "as above"}, {"step": "CH2CN* → CHCN* + H*", "times": "2", "values": "as above"}, {"step": "CHCHC* → CHC* + CH*", "times": "4", "values": "as above"}, {"step": "CHCN* → CN* + CH*", "times": "2", "values": "as above"}, {"step": "CHC* → CH* + C*", "times": "4", "values": "as above"}, {"step": "CH* → C* + H*", "times": "8", "values": "as above"}, {"step": "CN* + H* → HCN*", "times": "2", "values": "as above"}, {"step": "CH* + N* → HCN*", "times": "2", "values": "as above"}, {"step": "HCN* → HCN(g)", "times": "4", "values": "as above"}, {"step": "2 H* → H2*, with no saddle by assumption", "times": "15", "values": "as above"}, {"step": "H2* → H2(g)", "times": "15", "values": "as above"}, {"step": "Co* → Co(s)", "values": "as above"}]}, "by_thermodynamics": {"about": "Each reactant's most favourable overall reaction by itself or with the film, whatever its rate, among the calculated solids and this network's gases, by rev-vdW-DF2's free energy at 300 °C.", "Co(iPr-amd)2": {"reaction": "Co(iPr-amd)2(g) → Co(s) + 15/2 C(s) + 2 N2(g) + 17/2 CH4(g)", "electronic energy, and free energy at 200, 300 and 400 °C with each gas at 1 bar, in eV": {"rev-vdW-DF2": [-4.5, -11.55, -12.83, -14.09], "r²SCAN+rVV10": [-3.9, -10.94, -12.23, -13.49], "optB88-vdW": [-4.57, -11.61, -12.9, -14.16], "RPBE": [-5.61, -12.66, -13.94, -15.2]}, "agreement": "The functionals agree on the sign at 300 °C, where they differ by up to 1.71 eV, or 13% of its mean size."}, "H2O2": {"reaction": "3/4 Co(s) + H2O2(g) → 1/4 Co3O4(s) + H2O(g)", "electronic energy, and free energy at 200, 300 and 400 °C with each gas at 1 bar, in eV": {"rev-vdW-DF2": [-3.06, -2.92, -2.89, -2.86], "r²SCAN+rVV10": [-3.66, -3.52, -3.49, -3.46], "optB88-vdW": [-3.24, -3.1, -3.07, -3.04], "RPBE": [-2.64, -2.51, -2.48, -2.44]}, "agreement": "The functionals agree on the sign at 300 °C, where they differ by up to 1.01 eV, or 34% of its mean size."}}, "decomposition_in_the_gas": {"method": "Single points in Gaussian bases in our DFT code, on PBE0-D3(BJ) structures, for the single steps that a search with the learned potential OrbMol-v2 found likeliest. Saddles have transition-state theory's rates, and bonds that break without one a ceiling, from rejoining at every collision. The rates are for 10 Pa of the vapour in 100 Pa of N2, and are forward ones alone, so less is lost where the products rejoin. Surfaces, chains and routes of several steps aren't counted, and can be far faster. Against 5 measured rates of silanes' and aluminium alkyls' eliminations at high pressure, the rates were off by a mean factor of 18.1 in ωB97M-V, 19.8 in PBE0-D3(BJ) and 86.0 in r²SCAN-D4. As free-energy barriers, in ωB97M-V, 8 differences between them of over 0.2 eV (0.68 on average) were 29% off, and 100% had the right sign. So ωB97M-V missed our pass mark (tenfold, with differences under 50% off and 85% right in sign). No transition metal's rate was checked, nor the slowing at low pressure. These rates aren't in the simulation.", "Co(iPr-amd)2": {"fastest_at_400_°C": "Co(iPr-amd)2 → CoH(iPr-amd) + CH3CH(CH3)NC(CH3)NC(CH3)CH3", "log10 of the calculated channels' forward rate per second at 200, 300 and 400 °C": {"ωB97M-V": [-5.5, -2.3, 0.0], "PBE0-D3(BJ)": [-6.2, -1.9, 0.3], "r²SCAN-D4": [-5.7, -0.9, 1.3], "ωB97M(2)": [-6.5, -2.5, -0.1]}}, "H2O2": {"fastest_at_400_°C": "H2O2 → 2 OH", "doubts": ["The total lacks H2O2 → H2 + O2, which has no rate but may be faster."], "log10 of a ceiling on the calculated channels' forward rate per second at 200, 300 and 400 °C": {"ωB97M-V": [-11.9, -8.1, -5.5], "PBE0-D3(BJ)": [-11.1, -7.5, -4.9], "r²SCAN-D4": [-10.5, -7.0, -4.5], "ωB97M(2)": [-12.1, -8.3, -5.6], "CCSD(T)": [-11.5, -7.8, -5.2]}}}}, "simulated_growth": {"about": "Simulated every 25 °C. Growth is the metal's atoms a nm² in the last cycle, and counts from 0.15. It's unlimited, as in chemical vapour deposition, if it's over 30 or if a dose of the precursor by itself still deposits over a quarter as much after 200 to 1,900 s of it, on the shared steps, which lack any traps or routes that this cycle's add. That deposit may then still be changing, by tenfold or more. What one reactant deposits otherwise is named at about that share, and etching is a net loss of the metal. Such rates assume an endless supply of gas. Self-limited growth needn't be saturated, since the cycle may clear the residues that stop a reactant by itself. A window is where growth is self-limited, the metal's share of the deposit is within 9 at.% of the film's, the precursor doesn't go on depositing with its residues, and no foreign solid is named. One is named only if it's favoured at the end of every dose (in unlimited growth, of the precursor's), among the elements and the incomplete set of compounds, nearly all binary, that were calculated. The face also has to hold over one atom a nm² of each of its foreign elements, even if only in whole ligands, so a solid may be favoured within a window too. Of several, the one that gains most for each of its atoms is named, though another may be more stable. Where the cycles swing, and no solid passes that test in all of them, one that passes it in over half of them is named. Wherever growth passed those tests as self-limited, up to five cycles were also run with the precursor's dose 100 times as long, and likewise with that of any co-reactant with Al or Zn. The precursor's part of a deposit is its metal, and that co-reactant's is all the rest. Unless that part was then under 4.5 atoms a nm², or under 7.5 times the usual growth, whole runs followed with the dose 10 and 100 times as long, and one that swings gives its mean. A rise from one length to the next is steep if each usual dose's length adds over 0.15 atoms a nm², and over a quarter of the usual growth. Growth doesn't count as self-limited where that part passes 45 atoms a nm² (80 for the precursor on a metal, with a co-reactant of Si or B, or with one of Al or Zn where the precursor alone deposits under 0.15) with or after a steep rise, even if it then levels off. Where the hundredfold dose gave under 45, but over 13.5 and over 22.5 times the usual growth, a dose 1,000 times as long was run too, which counts only if its own rise is steep. All those runs start from the clean face, which a longer dose can poison sooner, so a rise can be missed. The amounts are given up to 400 °C, and not for the further runs. All four functionals put every checked deposition from a halide, a carbonyl or RuO4 too far uphill, by about half of its enthalpy's mean size, so a lack of growth, or etching, may be false even where they agree.", "doubt": "With no Hubbard U, rev-vdW-DF2 forms CoO from its elements with a static energy of -1.58 eV, 32% less in size than r²SCAN+rVV10's -2.33, so it may miss an oxide. As the precursor lands, a ligand already lets go of much of its hold on the metal, so its binding includes that, and its first barriers aren't those of the whole molecule. Whether a search finds such a form is partly chance, and can make similar precursors' binding differ by over 2 eV. The precursor's carbon has no sink in the model's main runs, so any that stays shuts the face, and limits the growth by assumption. A lack of deposition by the precursor alone, or a window's upper end, is therefore no sign that it's stable. In the other limit, if its carbon can also become graphite with no barrier, which may be too easy, the precursor alone first goes on depositing at 375 °C in rev-vdW-DF2. Only bare C atoms and chains become graphite, so any other fragments can jam the face, and delay that by over 100 K. Each functional takes free Co(iPr-amd)2 at its own lowest spin, with 1 unpaired electron in rev-vdW-DF2, but 3 in r²SCAN+rVV10 and 3 in RPBE. On the face they all began from rev-vdW-DF2's spin, so one that favours another may bind it too weakly, by up to several tenths of an eV. At 325 °C in rev-vdW-DF2 the cycles don't settle, but swing, and their mean is given. Such swings need the model's uniform layer, and may not be real. Near or below the simulated amounts of C*, DFT's layers rebuild the face or react, so their saturation is unsure, and a real face may go on reacting. Whether rev-vdW-DF2 has a window rests on which adsorbates are assumed to crowd each other.", "rev-vdW-DF2": {"outcomes": {"50 to 225 °C": "no growth of Co, with solid C favoured", "250 °C": "no growth of Co, with solid Co3O4 favoured", "275 °C": "no growth of Co, with solid C favoured", "300 to 325 °C": "no growth of Co, with solid Co3O4 favoured", "350 to 650 °C": "self-limited growth"}, "°C": [100, 150, 200, 250, 300, 350, 400], "Co in a cycle": [0, 0, 0, 0, 0.014, 0.93, 1.3], "Co from the precursor alone, with no sink for its carbon": [0, 0, 0, 0, 0, 0, 0], "Co from the precursor alone, if its residues can form solids, and its carbon graphite, with no barrier": [0.0096, 0, 0, 0, 0.016, 0.1, 0.6], "where_the_layer_swings_from_cycle_to_cycle_so_that_the_last_ones'_mean_is_given": "325 °C", "C left in broken ligands by its first dose": [10, 9.6, 8.4, 8.7, 10, 12], "at_325_°C_where_the_cycles_give_no_growth": {"left_on_each_nm2": {"O*": 11, "N*": 4.5, "CoO(iPr-amd)*": 0.065}}}, "r²SCAN+rVV10": {"outcomes": {"50 to 200 °C": "no growth of Co, with solid C favoured", "225 to 275 °C": "self-limited growth, with solid C favoured", "300 °C": "self-limited growth, with solid Co3O4 favoured", "325 to 650 °C": "self-limited growth"}, "°C": [100, 150, 200, 250, 300, 350, 400], "Co in a cycle": [0, 0, 0.1, 0.58, 1.1, 1.1, 0.97], "Co from the precursor alone, with no sink for its carbon": [0, 0, 0, 0, 0, 0, 0], "Co from the precursor alone, if its residues can form solids, and its carbon graphite, with no barrier": [0, 0.03, 0.31, 2.1, 6.9, 28, 120], "C left in broken ligands by its first dose": [10, 8.7, 6.2, 7.0, 8.8, 9.4, 9.5], "at_200_°C_where_the_cycles_give_no_growth": {"left_on_each_nm2": {"O*": 7.0, "CN*": 2.2, "CHCC*": 0.79, "NH*": 0.49}, "most_limiting_step": "H2O2* → 2 OH*, in the dose and purge of H2O2. Its barrier on the bare face is 0.17 eV. Made ten times faster both ways, it raises the growth a few cycles later from 0.1 to 0.17, the most of 28 tried that pile up no residue. Over the last 20 of 200 more cycles the mean growth is 0.14 with that haste, and 0.092 without."}}, "optB88-vdW": {"outcomes": {"50 to 200 °C": "no growth of Co, with solid C favoured", "225 to 325 °C": "no growth of Co, with solid Co3O4 favoured", "350 to 650 °C": "self-limited growth"}, "°C": [100, 150, 200, 250, 300, 350, 400], "Co in a cycle": [0, 0, 0, 0, 0.0076, 1.2, 1.6], "Co from the precursor alone, with no sink for its carbon": [0, 0, 0, 0, 0, 0, 0], "Co from the precursor alone, if its residues can form solids, and its carbon graphite, with no barrier": [0.018, 0.026, 0.0083, 0, 0.018, 0.12, 0.72], "earlier_cycles_that_did_grow_where_the_last_doesn't,_if_ten_or_more": {"325 °C": 20}, "C left in broken ligands by its first dose": [10, 9.6, 9.4, 9.1, 8.8, 10, 12], "at_325_°C_where_the_cycles_give_no_growth": {"left_on_each_nm2": {"O*": 11, "N*": 3.1, "CoO(iPr-amd)*": 0.55}, "most_limiting_step": "2 N* → N2*, in the dose and purge of Co(iPr-amd)2. Its barrier on the bare face is 2.23 eV. Made ten times faster both ways, it raises the growth a few cycles later from 0.032 to 0.63, the most of 56 tried that pile up no residue. Over the last 20 of 200 more cycles the mean growth is 0.83 with that haste, and 0.032 without."}}, "RPBE": {"outcomes": {"50 to 250 °C": "no growth of Co", "275 to 525 °C": "no growth of Co, with solid Co3O4 favoured", "550 to 650 °C": "no growth of Co"}, "°C": [100, 150, 200, 250, 300, 350, 400], "Co in a cycle": [0, 0, 0, 0, 0, 0, 0], "Co from the precursor alone, with no sink for its carbon": [0, 0, 0, 0, 0, 0, 0], "Co from the precursor alone, if its residues can form solids, and its carbon graphite, with no barrier": [0, 0, 0, 0, 0, 0, 0], "C left in broken ligands by its first dose": [0, 0, 0, 0, 0, 0, 0], "at_400_°C_where_the_cycles_give_no_growth": {"left_on_each_nm2": {"O*": 9.5}}}, "rev-vdW-DF2, if every adsorbate crowds every other": {"50 to 200 °C": "no growth of Co, with solid C favoured", "225 to 650 °C": "no growth of Co, with solid Co3O4 favoured"}}, "one_simulated_cycle": {"about": "Cycle 9 of rev-vdW-DF2's simulation at 375 °C, on each nm². Only the largest amounts are given.", "doses": [{"dose": "Co(iPr-amd)2", "gases_given_off_less_taken_up": {"H2(g)": 17, "HCN(g)": 4.5, "CO2(g)": 2.8, "Co(iPr-amd)2(g)": -1.2, "CO(g)": 1.2, "H2O(g)": 0.31, "CH3CN(g)": 0.14}, "left_after_its_purge": {"C*": 9.0, "O*": 3.9, "C2*": 0.35, "CN*": 0.34, "N*": 0.16}}, {"dose": "H2O2", "gases_given_off_less_taken_up": {"H2O2(g)": -14, "H2(g)": 13, "CO2(g)": 9.8, "H2O(g)": 1.6, "CO(g)": 0.15, "HCN(g)": 0.0076}, "left_after_its_purge": {"O*": 11, "N*": 0.4, "CN*": 0.093}}]}, "simulated_window_up_to_400_°C": {"rev-vdW-DF2": "350 to 400 °C", "r²SCAN+rVV10": "325 to 400 °C", "optB88-vdW": "350 to 400 °C", "RPBE": "none", "agreement": "The functionals disagree on whether there is one.", "rev-vdW-DF2, if every adsorbate crowds every other": "none", "rev-vdW-DF2, if the steps whose tops weren't found have no barrier": "350 to 400 °C", "what the precursor's own deposition leaves of each window if its carbon can also become graphite with no barrier": {"rev-vdW-DF2": "350 to 375 °C", "r²SCAN+rVV10": "none", "optB88-vdW": "350 to 375 °C"}, "caveat": "Within rev-vdW-DF2's window, a long dose of the precursor by itself favours solid C. It might go on decomposing on that solid, which the model can't show, so a real window may end far lower.", "solids_within_a_cycle": "At 375 °C rev-vdW-DF2 favours solid C after Co(iPr-amd)2, by 0.70 eV an atom; and Co3O4 after H2O2, by 0.20 eV an atom. The model keeps such atoms on top, for another dose to remove, so a real film may be less pure, or that solid.", "self-limited growth, without the window's other conditions": {"rev-vdW-DF2": "350 to 400 °C", "r²SCAN+rVV10": "225 to 400 °C", "optB88-vdW": "350 to 400 °C", "RPBE": "none"}}}